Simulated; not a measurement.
{"formula": "URuB4", "space_group": "Cmmm", "property": "vacancy", "of": {"defect": "B vacancy", "site": ["B", "4j", 0, 0.4081, 0.5], "charge": 0}, "method": {"name": "r²SCAN supercell, relaxed in a fixed cell", "program": "dft", "known_error": "In 25 pure metals the vacancy's energy was 0.3 eV from the measured one on average and up to 1.1 eV off; no alloy or metallic compound was checked, and of magnetic compounds only two oxides, whose O vacancies were 0.3 and 0.9 eV too high."}, "notes": ["It is in an antiferromagnetic supercell of 96 atoms that repeats every 9.3 Å.", "In the compound the chemical potential of B is at most its element's, and wherever it is lower, the vacancy costs less by as much.", "An element's sites are numbered in the order in which the structure lists them.", "The values leave out spin–orbit coupling.", "The remaining notes are on the crystal's structure and ground state.", "A partly filled 5f shell has several states in r²SCAN, and a calculation can end in one that is up to 0.1 eV per atom above the lowest, with another gap and another ranking of the magnetic orders. In our tests, r²SCAN's volumes for metals with moments on uranium ran from 4% too small to 7% too large.", "DFT can miss strong correlation in the 5f bands of uranium, so the real states at the Fermi level may be quite different.", "r²SCAN can give a metal moments that are too large, or that the real one lacks, and can choose the wrong order."], "caution": "Some of these results are doubtful; see the notes after them.", "values": {"formation_energy_with_its_atom_put_in_its_element_eV": 1.69, "the_same_with_no_atom_moved_eV": 1.97, "element_as": "α-rhombohedral B (space group R-3m)", "change_of_net_moment_muB": 0.2}, "structure": {"cell": {"a": 7.338, "b": 9.428, "c": 3.54}, "sites": [["U", "4i", 0, 0.2004, 0], ["Ru", "4g", 0.3125, 0, 0], ["B", "4h", 0.1223, 0, 0.5], ["B", "4j", 0, 0.4081, 0.5], ["B", "8q", 0.2234, 0.3416, 0.5]], "relaxed_in": "r²SCAN", "starting_structure": "a calculated one from the Materials Project"}, "ground_state": {"method": "r²SCAN", "program": "dft", "energy_above_hull_meV_per_atom": 0, "magnetic_order": "antiferromagnetic"}, "notes_on_the_results": {"notes": ["Of the sites that DFT relaxed, the cheapest is B2.", "Relaxing moves the nearest atoms: 3 B by between 0.12 Å inwards and 0.09 Å outwards.", "A learned potential (PET-OMat) gave DFT its first guesses, and found no other low minimum by pushing the atoms around this vacancy. Also relaxed: B1, 0.77 eV higher (its largest move is B's 0.15 Å); B3, 0.80 eV higher (its largest move is B's 0.17 Å); another B3, 0.81 eV higher (its largest move is B's 0.16 Å). That comparison is only on the relaxation's coarser k-points.", "The supercell may have ended in another state of the 5f electrons than the perfect crystal, which would shift this energy.", "The remaining notes are on the crystal's structure and ground state.", "The ground state's moments on uranium are the spins alone, without the orbital moments that spin–orbit coupling brings. The real moments on uranium, and their order, may be quite different, and in many such metals they vanish."]}, "run_times": {"this_property": ["The learned potential PET-OMat, relaxations of a supercell with a vacancy (95 atoms, 4 defect positions): 23 s on 16 vCPUs (AMD EPYC).", "r²SCAN relaxation in a fixed cell, 5 runs (18 k-points, spin-polarised): from 2.5 min (96 atoms, 4 steps) to 6.0 min (95 atoms, 6 steps) on 16 vCPUs (Intel Xeon), summing to 20 min.", "r²SCAN single point, 7 runs (spin-polarised): from 13 s (24 atoms, 72 k-points) to 14 min (95 atoms, 144 k-points) on 16 vCPUs (Intel Xeon), summing to 28 min.", "Together these used 13 vCPU-hours.", "Its runs, timed or not, include those on the perfect crystal, but not any shared ones behind its element's energy."]}}